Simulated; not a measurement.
{"formula": "Zr2Pd2Au", "space_group": "Cmcm", "property": "surface energy and work function", "of": {"face": "(1 1 0)", "termination": "Pd, with Zr at 0.22 Å beneath it as cut"}, "method": {"name": "r²SCAN on a slab", "program": "dft", "known_error": "In our r²SCAN tests, work functions were 0.2 eV too low on average and up to 0.7 (37 faces of 16 crystals), and five elements' mean surface energies within 21% of measurement; compounds' are untested."}, "notes": ["The surface stress is rough: in our test on one face of a metal, it went from 0.8 to 1.9 N/m with the mesh and the thickness.", "The slab is bare and stoichiometric. A learned potential (PET-OMat) chose its cut and starting positions, from which r²SCAN relaxed it. A reconstruction may have been missed, and no other thickness was tried.", "The values leave out spin–orbit coupling."], "values": {"surface_energy_J_per_m2": 1.71, "work_function_eV": 3.59, "tensile_surface_stress_averaged_over_directions_N_per_m": 1.7, "outer_atoms_move_out_from_slab_middle_A": {"Pd": -0.22}}, "structure": {"cell": {"a": 14.987, "b": 4.981, "c": 4.907}, "sites": [["Zr", "8g", 0.1133, 0.2353, 0.25], ["Pd", "8g", 0.1982, 0.7271, 0.25], ["Au", "4c", 0, 0.7049, 0.25]], "relaxed_in": "r²SCAN", "starting_structure": "a calculated one, made by putting other elements into a structure from the Materials Project or the Crystallography Open Database and relaxing it with the learned potential PET-OMat", "slab": {"atoms": 30, "thickness_A": 14.2, "surface_cell": {"a": 4.91, "b": 7.9, "gamma": 90.0}}}, "ground_state": {"method": "r²SCAN", "program": "dft", "energy_above_hull_meV_per_atom": 37, "magnetic_order": "none"}, "notes_on_the_results": {"notes": ["The cut breaks 15.5 Zr–Pd (2.83 Å), 10.3 Pd–Pd (2.91 to 2.94 Å), 10.3 Zr–Au (3.14 Å) and 10.3 Zr–Zr (3.39 Å) bonds per nm², for the two new faces together."]}, "run_times": {"this_property": ["The learned potential PET-OMat, first guess at the structure, which DFT may not use (10 atoms): 14 s on 4 vCPUs (Intel Xeon).", "The learned potential PET-OMat, screening and relaxations of candidate slabs, 4 runs (at most 112 atoms): from 33 s (1 face) to 2.0 min (14 faces) on 16 vCPUs, summing to 3.9 min.", "r²SCAN relaxation in a fixed cell, 4 runs (cell with vacuum): from 28 s (20 atoms, 64 k-points, 5 steps) to 56 s (30 atoms, 64 k-points, 5 steps) on 16 vCPUs, summing to 2.7 min.", "r²SCAN single point, 4 runs: from 74 s (10 atoms, 1,694 k-points) to 1.8 min (30 atoms, 121 k-points, cell with vacuum) on 4 vCPUs, summing to 5.8 min.", "r²SCAN single point, 4 runs: from 29 s (20 atoms, 648 k-points) to 47 s (40 atoms, 72 k-points, cell with vacuum) on 16 vCPUs, summing to 2.5 min.", "Together these used 2.8 vCPU-hours.", "These runs were for 4 cuts of its faces together."]}}